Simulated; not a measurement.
{"series": "K through openings in monolayer 1H-MoSe₂", "what_changes": "the opening", "about": "These values are gathered from the members' own records, and the series may have further members that aren't given here. A pair of members is compared in the methods that have both. The methods disagree on it if two put it in opposite orders, each by more than any stated margin, and it's otherwise too close to tell if one is within that margin. Signs are counted likewise. A percentage is null where the mean size is within the margin. Agreement between methods doesn't show that they're right.", "quantities": [{"quantity": "the barrier for one neutral atom to pass through, from where it lands on the upper face (0 where it falls into the opening; a low one can hide a deep trap, as it leaves out the energy to get away), in eV", "methods_and_checks": ["Plane-wave PAW DFT in our DFT code, on a neutral, free-standing sheet. r²SCAN+rVV10 (in TaS₂ and NbS₂, rev-vdW-DF2) relaxed the minima and paths, which the learned potential PET-MAD-S 1.6 proposed, and the other functionals are single points at its structures. The barriers are unchecked, as we found no measured one for a metal's passage through a known opening. Against related measurements, mostly on supported sheets or bulk crystals, r²SCAN+rVV10 missed two of our marks. Taking a top under the free atom's energy plus 0.3 eV as passable, it gave 4 of 5 reported outcomes (3 of them inferred with DFT's help), but not the only one that was blocked, Au at bilayer silica. For K on graphene it gave a binding 46% (0.46 eV) stronger, and a height just over 7% lower, than those on graphite, against marks of 25% and 7%. It met our marks on 6 bond lengths in graphene's holes (1.2% off on average; 4 are EXAFS fits of N-doped carbon powders) and on adatoms' sites and magnetism (5 of 6 right, but not Co's site). The search can miss a lower path or minimum. A second one, with other random starts and twice the effort, moved 5 of 58 random cases' barriers by over 0.1 eV: one down by 0.4 eV (53%), and four up by 8 to 14%. Another learned potential led DFT to a barrier over 0.1 eV lower in 2 of 27 (by 4 to 5%), and to such a deeper minimum in 1 of 28 (by 7% of its binding). Cells about twice as large moved 10 barriers by 0.05 eV on average (1.5% of their mean, but 45% of the smallest), and their binding energies by up to 7%, though the cases that depend most on the k-mesh weren't among them. In 4 cases VASP, on the same structures, differed by up to 0.02 eV in the barrier (at most 8%) and up to 0.13 eV in the binding energy (29% of that one)."], "members": [{"member": "O in place of one Se of the upper face", "r²SCAN+rVV10": 7.65, "HSE06+rVV10": 7.09, "rev-vdW-DF2": 7.46, "RPBE": 7.78}, {"member": "no defect", "r²SCAN+rVV10": 8.01, "HSE06+rVV10": 7.61, "rev-vdW-DF2": 7.69, "RPBE": 8.17}, {"member": "one Mo vacancy", "note": "In r²SCAN+rVV10 the cell's moment is 3 μB at the upper landing and 1 at the top, so the barrier assumes that the spin changes freely on the way.", "r²SCAN+rVV10": 2.5, "HSE06+rVV10": 2.23, "rev-vdW-DF2": 2.35, "RPBE": 2.58}, {"member": "one Se vacancy in the upper face", "r²SCAN+rVV10": 7.86, "HSE06+rVV10": 7.51, "rev-vdW-DF2": 7.53, "RPBE": 7.84}, {"member": "two Se vacancies, one in each face and as close as they can be", "note": "The highest hop stays outside the sheet, on one face, so the crossing itself is easier than the barrier. In r²SCAN+rVV10 the cell's moment is 1 μB at the upper landing and 3 at the top, so the barrier assumes that the spin changes freely on the way.", "r²SCAN+rVV10": 4.84, "HSE06+rVV10": 3.69, "rev-vdW-DF2": 5.16, "RPBE": 5.33}, {"member": "a vacancy of one Mo and three of its Se neighbours (cut from the upper face)", "r²SCAN+rVV10": 2.58, "HSE06+rVV10": 2.31, "rev-vdW-DF2": 2.55, "RPBE": 2.62}, {"member": "two neighbouring empty Se columns", "r²SCAN+rVV10": 1.78, "HSE06+rVV10": 1.35, "rev-vdW-DF2": 1.71, "RPBE": 2.19}, {"member": "a vacancy of one Mo and all its six Se neighbours", "note": "In r²SCAN+rVV10 the opening holds the atom 1.8 eV more tightly than the perfect sheet does, so getting away costs more than passing. ", "r²SCAN+rVV10": 0.97, "HSE06+rVV10": 0.83, "rev-vdW-DF2": 0.84, "RPBE": 1.03}], "agreement": {"margin": 0.1, "all methods": {"on_each_member's_sign": {"agree": 8, "disagree": 0}, "on_each_pair's_order": {"agree": 25, "disagree": 0, "too_close_to_tell": 3}}, "HSE06+rVV10 against r²SCAN+rVV10": {"on_each_member's_sign": {"agree": 8, "disagree": 0}, "on_each_pair's_order": {"agree": 26, "disagree": 0, "too_close_to_tell": 2}, "mean_difference": -0.446, "mean_absolute_difference_as_percent_of_the_mean_size": 9.9, "mean_absolute_difference_in_changes_between_members_as_percent_of_their_mean_size": 9.3}, "rev-vdW-DF2 against r²SCAN+rVV10": {"on_each_member's_sign": {"agree": 8, "disagree": 0}, "on_each_pair's_order": {"agree": 26, "disagree": 0, "too_close_to_tell": 2}, "mean_difference": -0.112, "mean_absolute_difference_as_percent_of_the_mean_size": 4.3, "mean_absolute_difference_in_changes_between_members_as_percent_of_their_mean_size": 6.6}, "RPBE against r²SCAN+rVV10": {"on_each_member's_sign": {"agree": 8, "disagree": 0}, "on_each_pair's_order": {"agree": 26, "disagree": 0, "too_close_to_tell": 2}, "mean_difference": 0.169, "mean_absolute_difference_as_percent_of_the_mean_size": 3.8, "mean_absolute_difference_in_changes_between_members_as_percent_of_their_mean_size": 5.9}}}, {"quantity": "the atom's binding energy in the deepest minimum that was found at the opening with the sheet's atoms in their places, from the free atom (positive where it binds), in eV", "methods_and_checks": ["Plane-wave PAW DFT in our DFT code, on a neutral, free-standing sheet. r²SCAN+rVV10 (in TaS₂ and NbS₂, rev-vdW-DF2) relaxed the minima and paths, which the learned potential PET-MAD-S 1.6 proposed, and the other functionals are single points at its structures. The barriers are unchecked, as we found no measured one for a metal's passage through a known opening. Against related measurements, mostly on supported sheets or bulk crystals, r²SCAN+rVV10 missed two of our marks. Taking a top under the free atom's energy plus 0.3 eV as passable, it gave 4 of 5 reported outcomes (3 of them inferred with DFT's help), but not the only one that was blocked, Au at bilayer silica. For K on graphene it gave a binding 46% (0.46 eV) stronger, and a height just over 7% lower, than those on graphite, against marks of 25% and 7%. It met our marks on 6 bond lengths in graphene's holes (1.2% off on average; 4 are EXAFS fits of N-doped carbon powders) and on adatoms' sites and magnetism (5 of 6 right, but not Co's site). The search can miss a lower path or minimum. A second one, with other random starts and twice the effort, moved 5 of 58 random cases' barriers by over 0.1 eV: one down by 0.4 eV (53%), and four up by 8 to 14%. Another learned potential led DFT to a barrier over 0.1 eV lower in 2 of 27 (by 4 to 5%), and to such a deeper minimum in 1 of 28 (by 7% of its binding). Cells about twice as large moved 10 barriers by 0.05 eV on average (1.5% of their mean, but 45% of the smallest), and their binding energies by up to 7%, though the cases that depend most on the k-mesh weren't among them. In 4 cases VASP, on the same structures, differed by up to 0.02 eV in the barrier (at most 8%) and up to 0.13 eV in the binding energy (29% of that one)."], "members": [{"member": "O in place of one Se of the upper face", "r²SCAN+rVV10": 2.23, "HSE06+rVV10": 2.18, "rev-vdW-DF2": 1.87, "RPBE": 1.36}, {"member": "no defect", "r²SCAN+rVV10": 1.61, "HSE06+rVV10": 1.58, "rev-vdW-DF2": 1.27, "RPBE": 0.87}, {"member": "one Mo vacancy", "r²SCAN+rVV10": 3.0, "HSE06+rVV10": 2.95, "rev-vdW-DF2": 2.67, "RPBE": 2.3}, {"member": "one Se vacancy in the upper face", "r²SCAN+rVV10": 2.8, "HSE06+rVV10": 2.89, "rev-vdW-DF2": 2.37, "RPBE": 1.98}, {"member": "two Se vacancies, one in each face and as close as they can be", "r²SCAN+rVV10": 2.7, "HSE06+rVV10": 2.77, "rev-vdW-DF2": 2.31, "RPBE": 1.92}, {"member": "a vacancy of one Mo and three of its Se neighbours (cut from the upper face)", "r²SCAN+rVV10": 2.82, "HSE06+rVV10": 2.83, "rev-vdW-DF2": 2.45, "RPBE": 2.1}, {"member": "two neighbouring empty Se columns", "r²SCAN+rVV10": 3.08, "HSE06+rVV10": 3.2, "rev-vdW-DF2": 2.6, "RPBE": 2.25}, {"member": "a vacancy of one Mo and all its six Se neighbours", "r²SCAN+rVV10": 3.44, "HSE06+rVV10": 3.12, "rev-vdW-DF2": 3.38, "RPBE": 3.07}], "agreement": {"margin": 0.1, "all methods": {"on_each_member's_sign": {"agree": 8, "disagree": 0}, "on_each_pair's_order": {"agree": 22, "disagree": 0, "too_close_to_tell": 6}}, "HSE06+rVV10 against r²SCAN+rVV10": {"on_each_member's_sign": {"agree": 8, "disagree": 0}, "on_each_pair's_order": {"agree": 22, "disagree": 0, "too_close_to_tell": 6}, "mean_difference": -0.02, "mean_absolute_difference_as_percent_of_the_mean_size": 3.4, "mean_absolute_difference_in_changes_between_members_as_percent_of_their_mean_size": 23.2}, "rev-vdW-DF2 against r²SCAN+rVV10": {"on_each_member's_sign": {"agree": 8, "disagree": 0}, "on_each_pair's_order": {"agree": 25, "disagree": 0, "too_close_to_tell": 3}, "mean_difference": -0.345, "mean_absolute_difference_as_percent_of_the_mean_size": 12.7, "mean_absolute_difference_in_changes_between_members_as_percent_of_their_mean_size": 20.0}, "RPBE against r²SCAN+rVV10": {"on_each_member's_sign": {"agree": 8, "disagree": 0}, "on_each_pair's_order": {"agree": 25, "disagree": 0, "too_close_to_tell": 3}, "mean_difference": -0.729, "mean_absolute_difference_as_percent_of_the_mean_size": 26.9, "mean_absolute_difference_in_changes_between_members_as_percent_of_their_mean_size": 25.0}}}]}